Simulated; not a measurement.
{"formula": "Ra2LuIrO6", "space_group": "Fm-3m", "property": "relaxed structure and formation energy", "method": {"name": "r²SCAN", "program": "our DFT code", "known_error": "On oxides and halides in our tests, it missed measured formation enthalpies by 0.07 eV per atom and volumes by 1% on average."}, "notes": ["A learned potential took the relaxation's first steps, and DFT finished it. No distortion of lower symmetry was looked for, except any that an order of spins or orbitals brings, so the crystal may be unstable against one.", "The values with spin–orbit coupling rest on a further run, with no atom moved and the spins started along c. All the others leave it out. In our tests on six compounds, our DFT code and VASP differed by 0.01 eV per atom on average in the coupling's effect on the formation energy.", "The hull is built from a list of measured and predicted phases of these elements, in the same method. Most of those were relaxed by a learned potential and then loosely by DFT, which in a few left the potential's cell as it was.", "In our tests the cohesive energies of 22 transition metals missed by 0.4 eV per atom on average, and a compound carries its elements' errors in proportion.", "The states at the Fermi level are averaged over about 0.1 eV.", "The formation energy is relative to bcc Ra, hcp Lu (ferromagnetic in r²SCAN, unlike the real metal; the moments lower that metal by about 25 meV per Lu atom), fcc Ir and O₂ molecules.", "Our list of phases has no other structure of this formula, so none was compared.", "Nearly all the compounds of Ra from which the hull is built are copies of like elements' compounds, so a missing competing phase is likelier than usual.", "Radium has no stable isotope, so this crystal is radioactive.", "Without a U, r²SCAN can turn an insulating oxide or halide with moments into a metal.", "The magnetic orders were compared without spin–orbit coupling, which is strong on Ir, and can change which is lowest.", "r²SCAN can give a metal moments that are too large, or that the real one lacks, and can choose the wrong order."], "caution": "Some of these results are doubtful; see the notes after them.", "values": {"formation_energy_eV_per_atom": -2.554, "energy_above_hull_meV_per_atom": 0, "cohesive_energy_eV_per_atom": 5.7, "band_gap_eV": 0.0, "states_at_fermi_level_per_eV_per_atom": 0.3, "unenhanced_sommerfeld_coefficient_mJ_per_K2_per_mol_of_atoms": 0.71, "density_g_per_cm3": 10.35, "volume_Å3_per_atom": 14.68, "magnetic_order": "ferromagnetic", "kind_of_order_is_decided_in_this_method": true, "net_moment_μB_per_formula_unit": 2.0, "formation_energy_with_spin_orbit_eV_per_atom": -2.565, "band_gap_with_spin_orbit_eV": 0.0, "states_at_fermi_level_with_spin_orbit_per_eV_per_atom": 0.29, "dimensions_of_bonding": 3, "is_polar": false, "nearest_neighbours_Å": {"Ir–O": 1.99, "Lu–O": 2.2, "Ra–O": 2.96}, "neighbours": {"Ra": "12 O at 2.96 Å [RaO₁₂ cuboctahedron]", "Lu": "6 O at 2.20 Å [LuO₆ octahedron]", "Ir": "6 O at 1.99 Å [IrO₆ octahedron]", "O": "1 Ir at 1.99 Å, 1 Lu at 2.20 Å and 4 Ra at 2.96 Å"}, "shortest_distances_of_other_pairs_Å": {"Ra–Lu": 3.63, "Ra–Ir": 3.63}, "lowest_mixture_of_other_formulas": [{"formula": "Ra3LuIr2O9", "space_group": "P6_3/mmc", "share_of_atoms": 0.5, "formation_energy_eV_per_atom": -2.31, "structure_is_by_analogy": true}, {"formula": "Ra2IrO5", "space_group": "Pnma", "share_of_atoms": 0.267, "formation_energy_eV_per_atom": -1.979, "structure_is_by_analogy": true}, {"formula": "Ra3Lu4O9", "space_group": "R-3", "share_of_atoms": 0.178, "formation_energy_eV_per_atom": -3.423, "structure_is_by_analogy": true}, {"formula": "Lu2O3", "space_group": "Ia-3", "share_of_atoms": 0.056, "formation_energy_eV_per_atom": -3.86, "structure_is_from": "the Materials Project"}], "energy_above_that_mixture_meV_per_atom": -48}, "structure": {"cell": {"a": 8.374}, "sites": [["Ra", "8c", 0.25, 0.25, 0.25], ["Lu", "4a", 0, 0, 0], ["Ir", "4b", 0.5, 0.5, 0.5], ["O", "24e", 0.2629, 0, 0]], "relaxed_in": "r²SCAN", "before_relaxation": {"source": "a guess, made by putting other elements into another crystal's structure, with its cell estimated from like compounds, by learned potentials and a fit to DFT's volumes", "space_group": "Fm-3m", "cell": {"a": 8.392}, "sites": [["Ra", "8c", 0.25, 0.25, 0.25], ["Lu", "4a", 0, 0, 0], ["Ir", "4b", 0.5, 0.5, 0.5], ["O", "24e", 0.2607, 0, 0]]}}, "notes_on_the_results": {"notes": ["Through its 12 O, Ra shares faces with 6 Ra, 4 Lu and 4 Ir, and corners with 12 Ra. Through its 6 O, Lu shares faces with 8 Ra, and corners with 6 Ir. Through its 6 O, Ir shares faces with 8 Ra, and corners with 6 Lu.", "The relaxed crystal is itself among the listed phases, one built by analogy with a form of Ba₂LuIrO₆.", "The Ir ions lie on a symmetry axis and, by a rough count from the net moment, may have their d level partly filled. Uniform strains that split it led to no clearly lower state, but no run started from a Jahn–Teller distortion that alternates from ion to ion. So r²SCAN could have missed a gap that needs such a distortion, or an order of the orbitals or charges.", "By the formula's charges, its Ir has four 5d electrons, and in an octahedron spin–orbit coupling usually leaves such an ion with no moment (J = 0). So the real crystal may well have no moments on Ir, and no order of them. In our tests K₂OsBr₆ and Ba₂YIrO₆ kept their moments even with the coupling, though both are really non-magnetic (Warzanowski et al., doi:10.1103/PhysRevB.108.125120, 2023; and Hammerath et al., arXiv:1707.06027, 2017)."]}, "run_times": {"relaxation_and_ground_state": ["The learned potential PET-MAD, first guess at the structure, which DFT may not use (10 atoms): 8 s on 4 vCPUs (AMD EPYC).", "Our DFT code, r²SCAN single point, 12 runs: from 9 s (10 atoms, 6×6×6 k-mesh, light settings) to 83 s (20 atoms, 108 k-points, spin-polarised, light settings) on 4 vCPUs (Intel Xeon), summing to 6.3 min.", "Our DFT code, r²SCAN single point, 4 runs (spin-polarised): from 21 s (20 atoms, 108 k-points, light settings) to 83 s (40 atoms, 256 k-points) on 16 vCPUs (Intel Xeon), summing to 3.6 min.", "Our DFT code, r²SCAN relaxation, 3 runs (spin-polarised): from 31 s (10 atoms, 7×7×7 k-mesh, 5 steps) to 5.0 min (40 atoms, 100 k-points, 5 steps) on 16 vCPUs (Intel Xeon), summing to 6.5 min.", "Our DFT code, r²SCAN single point with band energies, 5 runs (10 atoms, 1,024 k-points, spin-polarised): from 10 s (bands at 68 k-points) to 25 s (bands at 17 k-points) on 16 vCPUs, summing to 89 s.", "Our DFT code, r²SCAN single point with density of states (10 atoms, 5×5×5 k-mesh, 10×10×10 k-mesh for the density of states, spin-polarised): 33 s on 4 vCPUs (Intel Xeon).", "Our DFT code, r²SCAN+SOC single point with density of states (10 atoms, 5×5×5 k-mesh, 10×10×10 k-mesh for the density of states): 52 s on 16 vCPUs (AMD EPYC).", "Together these used 3.8 vCPU-hours."]}}